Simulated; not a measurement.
{"formula": "C22H20CdN6O10", "space_group": "P-1", "property": "Bader charges", "method": {"name": "r²SCAN+rVV10, with Bader's analysis of the density", "program": "our DFT code", "known_error": "In our tests on over 100 crystals, our DFT code's and VASP's mean charges of an element differed by 0.01 e in the median, and by about 0.3 e at most, in perchlorates, where our DFT code's match a calculation with all the electrons."}, "notes": ["Sites are numbered by element in the order of the structure's list, and are given only where an element's atoms differ by 0.05 e or more.", "A Bader charge is not an oxidation state: in a salt it's usually smaller, and in an alloy it also counts how the atoms share the space.", "Our own script averages the atoms' charges, and gives any maximum of the density on a bond between two like atoms of a non-metal or metalloid to those atoms.", "The remaining notes are on the crystal's structure and ground state.", "In a crystal of molecules, the gap in r²SCAN+rVV10 was typically 35 to 45% narrower than by G₀W₀ in our tests."], "structure": {"cell": {"a": 4.775, "b": 7.007, "c": 17.222, "alpha": 94.46, "beta": 90.73, "gamma": 104.43}, "sites": [["Cd", "1a", 0, 0, 0], ["C", "2i", 0.0174, 0.6616, 0.6048], ["C", "2i", 0.036, 0.6135, 0.9017], ["C", "2i", 0.0692, 0.968, 0.6692], ["C", "2i", 0.1202, 0.9829, 0.3823], ["C", "2i", 0.1734, 0.3013, 0.4497], ["C", "2i", 0.1686, 0.3035, 0.1419], ["C", "2i", 0.2488, 0.1201, 0.444], ["C", "2i", 0.3371, 0.3749, 0.2093], ["C", "2i", 0.3833, 0.5557, 0.2622], ["C", "2i", 0.4037, 0.0879, 0.1668], ["C", "2i", 0.4496, 0.0817, 0.5012], ["O", "2i", 0.0771, 0.4494, 0.8753], ["O", "2i", 0.1595, 0.7124, 0.9623], ["O", "2i", 0.2365, 0.6845, 0.2453], ["O", "2i", 0.3724, 0.2211, 0.9404], ["O", "2i", 0.4508, 0.4163, 0.6812], ["N", "2i", 0.1375, 0.7935, 0.6637], ["N", "2i", 0.214, 0.1237, 0.1168], ["N", "2i", 0.4819, 0.2354, 0.2232], ["H", "2i", 0.0773, 0.5218, 0.6032], ["H", "2i", 0.1048, 0.634, 0.1965], ["H", "2i", 0.1722, 0.0736, 0.7168], ["H", "2i", 0.166, 0.8394, 0.3732], ["H", "2i", 0.2656, 0.4126, 0.4965], ["H", "2i", 0.2889, 0.3257, 0.9224], ["H", "2i", 0.3684, 0.7603, 0.7289], ["H", "2i", 0.4884, 0.9587, 0.1618], ["H", "2i", 0.4845, 0.8043, 0.4509], ["H", "2i", 0.4622, 0.7195, 0.0239]], "relaxed_in": "r²SCAN+rVV10", "starting_structure": "a measured one from the Crystallography Open Database"}, "values": {"mean_charges_e": {"Cd": 1.37, "C": 0.59, "O": -1.25, "N": -1.33, "H": 0.31}, "charges_of_unlike_sites_e": {"C1": 0.55, "C2": 1.75, "C3": 0.55, "C4": -0.01, "C5": -0.03, "C6": 0.44, "C7": 0.0, "C8": 0.45, "C9": 1.73, "C10": 1.11, "C11": -0.03, "N1": -1.33, "N2": -1.3, "N3": -1.36, "H1": 0.09, "H2": 0.66, "H3": 0.08, "H4": 0.09, "H5": 0.06, "H6": 0.64, "H7": 0.56, "H8": 0.18, "H9": 0.07, "H10": 0.64}, "mean_basin_volumes_Å3": {"Cd": 15.7, "C": 8.8, "O": 17.3, "N": 14.0, "H": 4.4}}, "ground_state": {"method": "r²SCAN+rVV10", "program": "our DFT code", "energy_above_hull_meV_per_atom": 179, "magnetic_order": "none"}, "notes_on_the_results": {"notes": ["The remaining notes are on the crystal's structure and ground state.", "Its volume ends 7% smaller than in the measured structure from which it began. The calculation leaves out thermal and zero-point expansion."]}, "run_times": {"this_property": ["Our DFT code, r²SCAN+rVV10 single point with Bader charges (59 atoms, 80 k-points): 28 s on 16 vCPUs (AMD EPYC)."]}}